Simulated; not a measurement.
{"formula": "Hf3TiO8", "space_group": "P-1", "property": "point defect", "of": {"defect": "Al on Ti's site"}, "method": {"name": "DD-RSH-CAM supercell at one k-point, with the atoms relaxed from where r²SCAN left them after a search in PBEsol, and corrected for its size, with r²SCAN's changes of energy in a larger supercell of 192 atoms", "program": "VASP 6.6.1, with our DFT code for the band gap and the permittivities, and pydefect 0.10.1 for the correction", "known_error": "Four deep acceptors' levels were 0.4 to 1.2 eV deeper than measured; those tests had no larger supercell and no relaxation in the hybrid."}, "notes": ["Charges from +1 to −1 were calculated, in a supercell of 96 atoms whose images lie 10.5 Å apart. There, at one mean-value k-point, away from Γ, VASP relaxed 24 defect structures with PBEsol, and then, with r²SCAN, the best at each charge that the defect held. A relaxation stops, often at its first step in the second functional, once it is predicted to gain under 4 meV more in the first or 8 meV in the second, and that gain is counted. One that runs out of steps may have up to 50 meV left. The size correction (after Kumagai and Oba) uses a static permittivity of 18 to 30 by axis.", "This Al has no valence electron left to give once the defect's charge is −1, so at +1 the further holes are on the host's atoms. Only the nearest neighbours are listed, so longer bonds may be left out.", "The remaining notes are on the crystal's structure and ground state.", "In a wide-gap oxide of Ti, V, Nb, Ta, Mo or W, the gap in r²SCAN is typically 0 to 15% below the measured edge of absorption, by our tests."], "caution": "Some of these results are doubtful; see the notes after them.", "structure": {"cell": {"a": 5.044, "b": 5.26, "c": 10.203, "alpha": 90.66, "beta": 90.83, "gamma": 99.17}, "sites": [["Hf", "2i", 0.2154, 0.2859, 0.4804], ["Hf", "2i", 0.2183, 0.2916, 0.9786], ["Hf", "2i", 0.2201, 0.794, 0.7704], ["Ti", "2i", 0.2484, 0.7938, 0.2731], ["O", "2i", 0.0391, 0.0346, 0.6243], ["O", "2i", 0.0505, 0.0217, 0.1219], ["O", "2i", 0.0613, 0.533, 0.6248], ["O", "2i", 0.0633, 0.5293, 0.1342], ["O", "2i", 0.4273, 0.6471, 0.407], ["O", "2i", 0.426, 0.6567, 0.9168], ["O", "2i", 0.4337, 0.137, 0.3383], ["O", "2i", 0.4449, 0.16, 0.8323]], "relaxed_in": "r²SCAN", "starting_structure": "an ordered model of a disordered alloy, made by putting other elements into a structure from the Materials Project or the Crystallography Open Database and relaxing it with the learned potential PET-OMat"}, "values": {"host_band_gap_eV": 5.91, "stable_charges": [1, 0, -1], "transition_levels": [{"charges": "+1/0", "above_valence_band_eV": 1.66, "below_conduction_band_eV": 4.25}, {"charges": "0/-1", "above_valence_band_eV": 1.8, "below_conduction_band_eV": 4.11}], "capture_of_a_carrier": {"charge_before": 0, "captures": "electron", "zero_phonon_line_eV": 4.11, "relaxation_energy_eV": 1.46, "mean_phonon_energy_meV": 52, "huang_rhys_factor": 27.9, "classical_barrier_to_nonradiative_capture_eV": 1.2, "emission_peak_if_radiative_eV": 2.65, "emission_width_at_300_K_eV": 0.74}}, "ground_state": {"method": "r²SCAN", "program": "our DFT code", "energy_above_hull_meV_per_atom": 27, "magnetic_order": "none"}, "notes_on_the_results": {"notes": ["VASP then relaxed the perfect cell and four of the defect's structures in DD-RSH-CAM, on the same lattice. The perfect cell's atoms moved by up to 0.06 Å, which gained 0.26 eV, and the defect's structures were given the same moves beforehand. The valence-band top is the perfect cell's highest level, moved by r²SCAN's step from its k-point to the true top. The gap of 5.91 eV is DD-RSH-CAM's by our DFT code on r²SCAN's structure, plus the 0.22 eV by which relaxing widened it at the cell's k-point. These values leave out spin–orbit coupling, which hardly changes the ground state's gap. DD-RSH-CAM's share of exact exchange falls from 100% at short range to 20% at long range, which is the inverse of the crystal's electronic permittivity, and is half way between at 0.3 Å. Where a band edge is made of d levels whose shell isn't full, DD-RSH-CAM's gap can be far too wide: by 1 to 3 eV in the monoxides from MnO to NiO (Liu et al., 2020, J. Phys.: Condens. Matter 32, 015502). In our tests it is 0.7 eV too wide in TiO₂, whose shell is empty, and in LiCoO₂, whose cobalt has no moment, it is 6.5 eV where HSE06 gives 4.2.", "With r²SCAN, VASP also relaxed the states that are stable or nearly so in a larger supercell, of 192 atoms whose images lie 13.4 Å apart, and corrected them likewise. That changed their energies by +0.05 eV at +1, 0.00 eV at 0 and +0.02 eV at −1. DD-RSH-CAM wasn't run in that cell, and its energies at those charges are given the same changes.", "As the Fermi level rises through the gap, the defect's charge goes from +1 to 0, then −1. (+1/0) lies 1.66 eV above the valence-band top and 4.25 eV below the conduction-band bottom. (0/−1) lies 1.80 eV above the valence-band top and 4.11 eV below the conduction-band bottom.", "Counting from the valence-band top, the study from r²SCAN's energies, in HSE06's gap of 4.6 eV, has (+1/0) unsettled at 0.58 eV; (0/−1) at 1.04 eV. That puts (0/−1) 3.54 eV below HSE06's conduction-band bottom. That study's energy at a charge of 0 isn't plain r²SCAN's, whose self-interaction tends to spread a carrier. The trapped hole's energy is taken from its orbital, as calculated in the same structure without that carrier.", "At a charge of −1, it has 6 O at 1.83 to 2.23 Å, where Ti had 6 O at 1.84 to 2.34 Å. At a charge of 0, with one unpaired electron and 81% of the atoms' spin on one O, it has 6 O at 1.83 to 2.08 Å, where Ti had 5 O at 1.84 to 2.10 Å, and lies 0.4 Å off the site. At a charge of +1, it has 5 O at 1.84 to 2.02 Å, where Ti had 5 O at 1.84 to 2.10 Å (of which 1 O is now 2.26 Å away), and lies 0.5 Å off the site, and one O atom has moved 0.9 Å off its site, and two O have formed a bond of 1.47 Å.", "The defect's own relaxation in DD-RSH-CAM gained 0.09 eV at +1, 0.09 eV at 0 and 0.03 eV at −1. With self-interaction taken out, the study in r²SCAN traps a hole 1.04 eV from the valence-band top, at a charge of 0. Methods can differ by half an eV or more on such a carrier, even on one structure.", "At a charge of 0 the defect can capture an electron from the conduction-band bottom, which frees 4.11 eV. The atoms then move, by 3.4 amu^½ Å in mass-weighted distance, and give 1.46 eV to phonons, so the emission peaks at 2.65 eV. Of that relaxation, 0.32 eV is the correction for the cell's size, mostly for the ions' polarisation beyond it. The motion and its forces are only those within the cell. By the forces that set off that motion, the phonons' mean energy is 52 meV, and so the Huang–Rhys factor is 28. That makes the band 0.65 eV wide at half its height in the cold, and 0.74 eV at 300 K. The two states' parabolas cross 1.2 eV up, which is the classical barrier to capture without light. Any error in DD-RSH-CAM's gap passes into these energies. Stiff modes rule the phonons' mean energy, so the Huang–Rhys factor is a lower bound. This hybrid's light wasn't checked against measurement.", "The charge 0 is stable by only 0.07 eV, which is within this method's error, so it may not be stable at all."]}, "run_times": {"this_property": ["Our DFT code, r²SCAN DFPT permittivity and Born charges with their ground state (24 atoms, 40 k-points, further k-points of its own for the field's response): 98 s on 4 vCPUs (Intel Xeon 6975P-C).", "Our DFT code, RPA@r²SCAN dielectric matrix at one q-point with its ground state (24 atoms, 4 k-points, 1,115 empty bands, 150 eV screening cutoff): 55 s on 16 vCPUs (Intel Xeon).", "Our DFT code, DD-RSH-CAM single point (24 atoms, 18 k-points): 69 s on 16 vCPUs (AMD EPYC).", "Our DFT code, DD-RSH-CAM's screened stand-in single point with band energies (24 atoms, 18 k-points, bands at 7 k-points): 3.4 min on 16 vCPUs (AMD EPYC).", "Our DFT code, r²SCAN single point (24 atoms, 40 k-points): 21 s on 4 vCPUs (Intel Xeon 6975P-C).", "Our DFT code, HSE06 single point with band energies (24 atoms, 18 k-points, bands at 7 k-points): 2.8 min on 16 vCPUs (AMD EPYC).", "Our DFT code, r²SCAN single point with band energies (24 atoms, 72 k-points, bands at 4 k-points): 32 s on 4 vCPUs (Intel Xeon 6975P-C).", "Our DFT code, r²SCAN DFPT Γ-point phonons, permittivity and Born charges with their ground state (24 atoms, 40 k-points, further k-points of its own for the field's response): 3.3 min on 16 vCPUs (Intel Xeon).", "pydefect, finite-size charge corrections, 40 runs: 2 to 6 s each on 4 vCPUs, summing to 1.7 min.", "Its runs, timed or not, include those on the perfect crystal, and the semilocal search for the defect's structures."]}}